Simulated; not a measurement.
{"formula": "CsCu2ICl2", "space_group": "P2_1/m", "property": "Seebeck coefficient against doping and temperature", "of": {"carriers": "holes"}, "method": {"name": "Boltzmann equation at a constant relaxation time, on HSE06's bands with spin–orbit coupling", "program": "The DFT code and BoltzTraP2 26.3.1", "known_error": "In our only tests with gaps over 1 eV in r²SCAN, on three oxides and TiCoSb, whose gaps reach 2.2 eV, it fell short of all 14 measured coefficients, typically by a third. Our tests had bands that were fitted to HSE06's levels at fewer k-points."}, "notes": ["Each mass is that of one parabolic band with as many holes and the same conductivity or Seebeck coefficient.", "The values without an axis are for grains of all orientations side by side. In so low a symmetry the axes are the conductivity's principal ones, which are found anew at each doping and temperature.", "While one sign of carrier conducts, the coefficient depends on how the relaxation time changes with energy, and not on its length. The second set of values has scattering in proportion to the density of states, which in doped crystals missed measurements by more, nearly always falling short, and sometimes had the wrong sign.", "The highest power factor is sought among the dopings of 10¹⁷ to 10²¹ per cm³ that give the coefficient the carriers' own sign, and leave the Fermi level within 0.5 eV of the gap.", "Doping only moves the Fermi level in the static crystal's bands, which is crude at 10²¹ per cm³. Phonon drag and polarons are left out, and whether the crystal can be so doped or so heated isn't calculated.", "The remaining notes are on the crystal's structure and ground state.", "r²SCAN+rVV10 puts Cu's and Ag's filled d levels too high, so such a compound's gap is typically 1 to 2 eV too narrow, and can close."], "structure": {"cell": {"a": 7.481, "b": 5.538, "c": 8.487, "beta": 110.19}, "sites": [["Cs", "2e", 0.1654, 0.25, 0.3586], ["Cu", "4f", 0.3878, 0.5088, 0.8501], ["I", "2e", 0.7015, 0.25, 0.9151], ["Cl", "2e", 0.1226, 0.25, 0.7494], ["Cl", "2e", 0.6393, 0.25, 0.3839]], "relaxed_in": "r²SCAN+rVV10", "starting_structure": "a calculated one from the Materials Project"}, "values": {"net_doping_per_cm3": [1e+18, 1e+19, 1e+20, 1e+21], "seebeck_coefficient_microvolt_per_K": {"300 K": [616, 418, 228, 64], "600 K": [694, 495, 298, 107], "900 K": [731, 533, 335, 139]}, "seebeck_coefficient_with_scattering_by_density_of_states_microvolt_per_K": {"300 K": [546, 348, 162, 28], "600 K": [643, 445, 250, 74], "900 K": [694, 495, 298, 108]}, "seebeck_coefficient_by_axis_microvolt_per_K": {"best conducting": {"300 K": [610, 412, 221, 40], "600 K": [670, 471, 273, 141], "900 K": [760, 562, 364, 166]}, "second": {"300 K": [634, 437, 248, 94], "600 K": [725, 526, 330, 66], "900 K": [698, 500, 301, 94]}, "third": {"300 K": [579, 381, 187, 24], "600 K": [654, 456, 259, 76], "900 K": [711, 513, 316, 135]}}, "conductivity_over_relaxation_time_1e18_per_ohm_m_s": {"300 K": [0.01, 0.1, 0.96, 6.6], "600 K": [0.0067, 0.067, 0.65, 4.9], "900 K": [0.0047, 0.047, 0.46, 3.7]}, "conductivity_over_relaxation_time_by_axis_1e18_per_ohm_m_s": {"best conducting": {"300 K": [0.017, 0.17, 1.6, 9.6], "600 K": [0.0097, 0.097, 0.93, 8.0], "900 K": [0.0073, 0.073, 0.72, 6.4]}, "second": {"300 K": [0.011, 0.11, 1.1, 9.2], "600 K": [0.0091, 0.091, 0.9, 6.0], "900 K": [0.0059, 0.059, 0.57, 4.0]}, "third": {"300 K": [0.0029, 0.028, 0.25, 0.97], "600 K": [0.0014, 0.013, 0.13, 0.71], "900 K": [0.00081, 0.0081, 0.078, 0.55]}}, "fermi_level_below_the_valence_band_top_eV": {"300 K": [-0.12, -0.06, 0.0, 0.1], "600 K": [-0.31, -0.19, -0.07, 0.08], "900 K": [-0.52, -0.34, -0.16, 0.04]}, "conductivity_mass_in_electron_masses": {"300 K": [2.7, 2.8, 2.9, 4.3], "600 K": [4.2, 4.2, 4.3, 5.8], "900 K": [6.0, 6.0, 6.2, 7.7]}, "seebeck_mass_in_electron_masses": {"300 K": [2.6, 2.6, 2.6, 2.2], "600 K": [2.4, 2.4, 2.3, 2.0], "900 K": [2.1, 2.1, 2.1, 1.8]}, "highest_power_factor_over_relaxation_time_1e10_W_per_m_K2_s": {"300 K": 5.6, "600 K": 7.8, "900 K": 8.0}, "doping_at_that_power_factor_per_cm3": {"300 K": 2e+20, "600 K": 4e+20, "900 K": 5e+20}, "seebeck_coefficient_at_that_power_factor_microvolt_per_K": {"300 K": 164, "600 K": 189, "900 K": 194}, "gap_of_these_bands_eV": 3.52}, "ground_state": {"method": "r²SCAN+rVV10", "program": "dft", "energy_above_hull_meV_per_atom": 0, "magnetic_order": "none"}, "notes_on_the_results": {"notes": ["HSE06's levels were calculated at every k-point. A rough fit to them, from r²SCAN's bands, served only to choose the first of those k-points.", "The bands have a gap of 3.52 eV, against a gap of 2.50 eV in r²SCAN with spin–orbit coupling.", "Within 0.3 eV of their top, the valence bands have maxima at Γ (one valley) and at Γ (one valley, 0.28 eV lower).", "The sums count the calculated bands' states within 1.2 eV of the band edges, with BoltzTraP2's limit on the Fermi function's argument (fd._FD_XMAX) set to 60. For the second set, our script finds the mean squared velocity at each energy in bins of 0.005 meV, on up to eight randomly shifted k-meshes.", "BoltzTraP2 interpolated the bands from 123 k-points that symmetry leaves distinct, and misses further points near the edges by about 1 meV. As a check, the sums were repeated with those further points in the interpolation, with other random shifts. That changes the given tables of Seebeck coefficients and conductivities by 1% or less, with a coefficient's size taken as at least 86 μV/K and at most 500."]}, "run_times": {"this_property": ["r²SCAN single point, 2 runs (12 atoms): 10 s (36 k-points) and 19 s (120 k-points) on 4 vCPUs (AMD EPYC).", "r²SCAN single point with band energies (12 atoms, 36 k-points, bands at 75 k-points): 14 s on 16 vCPUs (AMD EPYC).", "r²SCAN single point with band energies (12 atoms, 36 k-points, bands at 5 k-points): 10 s on 4 vCPUs (AMD EPYC).", "r²SCAN+SOC single point with band energies, 6 runs (12 atoms, 36 k-points): from 14 s (bands at 32 k-points) to 63 s (bands at 39 k-points) on 16 vCPUs, summing to 3.4 min.", "Gaussian-process model of a hybrid's correction to the bands, 4 runs: 1 to 2 s each on 4 vCPUs (AMD EPYC), summing to 7 s.", "HSE06+SOC single point with band energies, 3 runs (12 atoms, 12 k-points, light settings): from 91 s (bands at 18 k-points) to 3.1 min (bands at 12 k-points) on 16 vCPUs, summing to 7.2 min.", "HSE06+SOC single point with band energies, 2 runs (12 atoms, 12 k-points, light settings): 13 min (bands at 73 k-points) and 29 min (bands at 74 k-points) on 16 vCPUs (Intel Xeon).", "BoltzTraP2, band interpolation and Boltzmann transport, 2 runs (12 atoms, 11 bands): 13 s (147 irreducible k-points) and 16 s (123 irreducible k-points) on 4 vCPUs (AMD EPYC).", "BoltzTraP2, band interpolation and search for valleys (12 atoms, 11 bands, 123 irreducible k-points): 3 s on 4 vCPUs (AMD EPYC).", "Together these used 14 vCPU-hours."]}}